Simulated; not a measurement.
{"formula": "CaBiCuSe3", "space_group": "P2_1/m", "property": "surface energy and band edges", "of": {"face": "(1 0 0)", "termination": "Cu, with Se at 0.17 Å beneath it as cut"}, "method": {"name": "r²SCAN+rVV10 on a slab, with HSE06 for the band edges that are marked so", "program": "dft", "known_error": "In our tests on ten faces, ionisation energies were on average 0.4 eV off in HSE06 and 0.8 in r²SCAN, and up to 1.1 and 1.7 too low (MgO), and seven faces' affinities 0.3 and 0.4 eV off on average, and up to 0.9 and 1.2; the surface energy is untested."}, "notes": ["The band edges are the crystal's own, and leave out the face's states in the gap.", "The slab is bare and stoichiometric. A learned potential (PET-OMat) chose its cut and starting positions, from which r²SCAN+rVV10 relaxed it, with its middle held. A reconstruction may have been missed.", "The remaining notes are on the crystal's structure and ground state.", "The ground state's two gaps alone don't show whether spin–orbit coupling has inverted the bands.", "r²SCAN+rVV10 puts Cu's and Ag's filled d levels too high, so such a compound's gap is typically 0.6 to 1.1 eV too narrow, and can close.", "With spin–orbit coupling a gap in r²SCAN+rVV10 is usually too narrow, unless the bands are inverted, so it needn't be nearer the real one than the gap without."], "caution": "Some of these results are doubtful; see the notes after them.", "structure": {"cell": {"a": 8.472, "b": 4.018, "c": 8.852, "beta": 101.45}, "sites": [["Ca", "2e", 0.1722, 0.25, 0.2413], ["Bi", "2e", 0.6664, 0.25, 0.1666], ["Cu", "2e", 0.0737, 0.25, 0.5738], ["Se", "2e", 0.0946, 0.25, 0.8675], ["Se", "2e", 0.585, 0.25, 0.8296], ["Se", "2e", 0.7773, 0.25, 0.4981]], "relaxed_in": "r²SCAN+rVV10", "starting_structure": "a calculated one from the Alexandria database", "slab": {"atoms": 36, "thickness_A": 24.9, "surface_cell": {"a": 4.02, "b": 8.85, "gamma": 90.0}}}, "values": {"surface_energy_J_per_m2": 0.59, "ionisation_energy_eV": 4.55, "electron_affinity_eV": 3.43, "ionisation_energy_hse06_eV": 5.05, "electron_affinity_hse06_eV": 3.36, "gap_at_face_eV": 1.02, "empty_surface_states_below_conduction_bottom_eV": 0.11, "tensile_surface_stress_averaged_over_directions_N_per_m": 0.9, "outer_atoms_move_out_from_slab_middle_A": {"Cu": -0.22}}, "ground_state": {"method": "r²SCAN+rVV10", "program": "dft", "energy_above_hull_meV_per_atom": 60, "magnetic_order": "none"}, "notes_on_the_results": {"notes": ["The cut breaks 11.2 Ca–Se (3.03 Å) and 5.6 Cu–Se (2.47 Å) bonds per nm², besides 5.6 Cu–Cu (2.58 Å) contacts, for the two new faces together.", "The values leave out spin–orbit coupling, which takes the crystal's gap from 1.12 to 0.43 eV, and can move both band edges. If it inverts the bands, the real face may have states that cross the gap."]}, "run_times": {"this_property": ["The learned potential PET-OMat, first guess at the structure, which DFT may not use (12 atoms): 8 s on 4 vCPUs (AMD EPYC).", "The learned potential PET-OMat, screening and relaxations of candidate slabs, 3 runs (at most 128 atoms): from 48 s (1 face) to 5.0 min (13 faces) on 16 vCPUs (AMD EPYC), summing to 6.9 min.", "r²SCAN+rVV10 relaxation in a fixed cell, 6 runs (8 k-points, cell with vacuum): from 18 s (24 atoms, 6 steps) to 53 s (36 atoms, 6 steps) on 16 vCPUs (Intel Xeon), summing to 3.1 min.", "r²SCAN+rVV10 single point, 5 runs (cell with vacuum): from 19 s (24 atoms, 15 k-points) to 59 s (36 atoms, 15 k-points) on 16 vCPUs (Intel Xeon), summing to 3.0 min.", "r²SCAN+rVV10 single point, 7 runs: from 24 s (12 atoms, 45 k-points) to 79 s (24 atoms, 10 k-points, cell with vacuum) on 4 vCPUs (Intel Xeon), summing to 4.5 min.", "r²SCAN+rVV10 single point with band energies, 3 runs (36 atoms, cell with vacuum): from 41 s (15 k-points, bands at 26 k-points) to 80 s (10 k-points, bands at 21 k-points) on 16 vCPUs, summing to 2.8 min.", "r²SCAN+rVV10 single point with band energies, 2 runs (12 atoms, bands at 1 k-point): 20 s (30 k-points) and 27 s (48 k-points) on 4 vCPUs (Intel Xeon).", "HSE06 single point with band energies (12 atoms, 48 k-points, bands at 3 k-points): 1.9 min on 16 vCPUs (Intel Xeon).", "HSE06 single point, 3 runs (24 atoms, 6 k-points, cell with vacuum): 71 to 88 s each on 16 vCPUs (Intel Xeon), summing to 3.9 min.", "Together these used 6.1 vCPU-hours.", "These runs were for 3 cuts of its faces together."]}}